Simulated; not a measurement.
{"formula": "Hf10Sn7", "space_group": "P-31m", "property": "electric field gradients and quadrupole couplings", "method": {"name": "r²SCAN", "program": "dft", "known_error": "In our tests on 74 crystals, 83 quadrupole couplings of various elements lay typically 10% from the measured ones, and within 25% four times in five, though small ones can be far off."}, "notes": ["The gradients are for atoms at rest. Vzz is the tensor's principal value of largest size. A coupling is the size of eQVzz/h, for the isotope's tabulated quadrupole moment Q (Stone, IAEA, INDC(NDS)-0833, 2021). A site's number counts its element's sites in the structure's order.", "Spin–orbit coupling is left out, which can move the gradients at and beside Hf and Sn. In our tests it moved some heavy elements' by next to nothing, and Bi's in Bi₂Se₃ by over half."], "caution": "Some of these results are doubtful; see the notes after them.", "structure": {"cell": {"a": 8.554, "c": 5.86}, "sites": [["Hf", "2c", "1/3", "2/3", 0], ["Hf", "2d", "1/3", "2/3", 0.5], ["Hf", "6k", 0.2673, 0, 0.2723], ["Sn", "1a", 0, 0, 0], ["Sn", "6k", 0.3883, 0, 0.7588]], "relaxed_in": "r²SCAN", "starting_structure": "a guess, made by putting other elements into another crystal's structure, and relaxing or resizing it with learned potentials"}, "values": {"sites": {"Hf1": {"Vzz_1e21_V_per_m2": -6.65, "asymmetry": 0.0, "Vzz_axis": "along c (towards a neighbouring Hf)", "isotope": "177Hf", "quadrupole_coupling_size_MHz": 542, "highest_NQR_line_MHz": 116}, "Hf2": {"Vzz_1e21_V_per_m2": -6.46, "asymmetry": 0.0, "Vzz_axis": "along c (towards a neighbouring Hf)", "isotope": "177Hf", "quadrupole_coupling_size_MHz": 527, "highest_NQR_line_MHz": 113}, "Hf3": {"Vzz_1e21_V_per_m2": 7.54, "asymmetry": 0.34, "Vzz_axis": "at 88° to its shortest bond (to Sn)", "isotope": "177Hf", "quadrupole_coupling_size_MHz": 615, "highest_NQR_line_MHz": 130}, "Sn1": {"Vzz_1e21_V_per_m2": -3.27, "asymmetry": 0.0}, "Sn2": {"Vzz_1e21_V_per_m2": 8.55, "asymmetry": 0.51}}}, "ground_state": {"method": "r²SCAN", "program": "dft", "energy_above_hull_meV_per_atom": 9, "magnetic_order": "none"}, "notes_on_the_results": {"notes": ["At Sn1 and Sn2, a coarser mesh of k-points may change the gradient by up to a quarter, or by 0.04 × 10²¹ V/m² where it is small."]}, "run_times": {"this_property": ["r²SCAN single point with electric field gradients, 2 runs (17 atoms): 33 s (324 k-points) and 44 s (588 k-points) on 16 vCPUs (Intel Xeon)."]}}